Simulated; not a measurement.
{"formula": "C3H9ClOPdS", "space_group": "P2_1/c", "property": "electric field gradients and quadrupole couplings", "method": {"name": "r²SCAN+rVV10", "program": "dft", "known_error": "In our tests on 74 crystals, 83 quadrupole couplings of various elements lay typically 10% from the measured ones, and within 25% four times in five, though small ones can be far off."}, "notes": ["The gradients are for atoms at rest. Vzz is the tensor's principal value of largest size. A coupling is the size of eQVzz/h, for the isotope's tabulated quadrupole moment Q (Stone, IAEA, INDC(NDS)-0833, 2021). A site's number counts its element's sites in the structure's order.", "Our tests had no ²H. Where water or a CH₃, NH₃ or NH₄ group turns, a measured coupling is an average, and can be far smaller.", "The remaining notes are on the crystal's structure and ground state.", "In a crystal of molecules, the gap in r²SCAN+rVV10 was typically 35 to 45% narrower than by G₀W₀ in our tests."], "values": {"sites": {"Pd": {"Vzz_1e21_V_per_m2": null}, "H1": {"Vzz_1e21_V_per_m2": 2.8, "asymmetry": 0.03, "isotope": "2H", "quadrupole_coupling_size_MHz": 0.194, "highest_NQR_line_MHz": 0.146}, "H2": {"Vzz_1e21_V_per_m2": 2.8, "asymmetry": 0.02, "isotope": "2H", "quadrupole_coupling_size_MHz": 0.194, "highest_NQR_line_MHz": 0.146}, "H3": {"Vzz_1e21_V_per_m2": 2.86, "asymmetry": 0.01, "isotope": "2H", "quadrupole_coupling_size_MHz": 0.198, "highest_NQR_line_MHz": 0.149}, "H4": {"Vzz_1e21_V_per_m2": 2.73, "asymmetry": 0.04, "isotope": "2H", "quadrupole_coupling_size_MHz": 0.189, "highest_NQR_line_MHz": 0.143}, "H5": {"Vzz_1e21_V_per_m2": 2.74, "asymmetry": 0.04, "isotope": "2H", "quadrupole_coupling_size_MHz": 0.189, "highest_NQR_line_MHz": 0.144}, "H6": {"Vzz_1e21_V_per_m2": 2.73, "asymmetry": 0.03, "isotope": "2H", "quadrupole_coupling_size_MHz": 0.189, "highest_NQR_line_MHz": 0.143}, "H7": {"Vzz_1e21_V_per_m2": 2.65, "asymmetry": 0.04, "isotope": "2H", "quadrupole_coupling_size_MHz": 0.183, "highest_NQR_line_MHz": 0.139}, "H8": {"Vzz_1e21_V_per_m2": 2.68, "asymmetry": 0.04, "isotope": "2H", "quadrupole_coupling_size_MHz": 0.185, "highest_NQR_line_MHz": 0.141}, "H9": {"Vzz_1e21_V_per_m2": 2.72, "asymmetry": 0.04, "isotope": "2H", "quadrupole_coupling_size_MHz": 0.188, "highest_NQR_line_MHz": 0.143}, "C1": {"Vzz_1e21_V_per_m2": 1.45, "asymmetry": 0.22}, "C2": {"Vzz_1e21_V_per_m2": 2.55, "asymmetry": 0.04}, "C3": {"Vzz_1e21_V_per_m2": 2.57, "asymmetry": 0.07}, "O": {"Vzz_1e21_V_per_m2": 15.3, "asymmetry": 0.06, "isotope": "17O", "quadrupole_coupling_size_MHz": 9.46, "highest_NQR_line_MHz": 2.83}, "S": {"Vzz_1e21_V_per_m2": -9.93, "asymmetry": 0.52, "isotope": "33S", "quadrupole_coupling_size_MHz": 16.7, "highest_NQR_line_MHz": 8.69}, "Cl": {"Vzz_1e21_V_per_m2": -9.7, "asymmetry": 0.72, "Vzz_axis": "at 90° to its shortest bond (to Pd)", "isotope": "35Cl", "quadrupole_coupling_size_MHz": 19.2, "highest_NQR_line_MHz": 10.4}}}, "structure": {"cell": {"a": 8.941, "b": 7.394, "c": 11.311, "beta": 117.02}, "sites": [["Pd", "4e", 0.0498, 0.2083, 0.0895], ["H", "4e", 0.0431, 0.5969, 0.7628], ["H", "4e", 0.0579, 0.0341, 0.4014], ["H", "4e", 0.2143, 0.6316, 0.9247], ["H", "4e", 0.2193, 0.6551, 0.1688], ["H", "4e", 0.2095, 0.5734, 0.3146], ["H", "4e", 0.3116, 0.242, 0.4116], ["H", "4e", 0.4094, 0.6175, 0.3171], ["H", "4e", 0.4103, 0.0946, 0.3414], ["H", "4e", 0.4889, 0.6981, 0.5805], ["C", "4e", 0.0814, 0.598, 0.8695], ["C", "4e", 0.2803, 0.572, 0.2577], ["C", "4e", 0.3909, 0.2346, 0.3617], ["O", "4e", 0.4026, 0.1517, 0.6432], ["S", "4e", 0.2898, 0.152, 0.7064], ["Cl", "4e", 0.1986, 0.5385, 0.5378]], "relaxed_in": "r²SCAN+rVV10", "starting_structure": "a measured one from the Crystallography Open Database"}, "ground_state": {"method": "r²SCAN+rVV10", "program": "dft", "energy_above_hull_meV_per_atom": 192, "magnetic_order": "none"}, "notes_on_the_results": {"notes": ["In 10²¹ V/m², Vzz comes out as +6.73 (asymmetry 0.68) at Pd. That isn't given as a value, since it's what is left of large parts that cancel, on which our codes have disagreed.", "By Löwdin's projections, Cl's p orbital along the axis of Vzz holds 1.95 electrons, and the two across it 1.79 each on average. These counts move charge from anions to cations, so they compare only between sites with like neighbours, and to about 0.03 electron. In our tests an imbalance of under 0.2 electron followed the gradient poorly."]}, "run_times": {"this_property": ["r²SCAN+rVV10 single point with electric field gradients (64 atoms, 72 k-points): 31 s on 16 vCPUs (Intel Xeon).", "r²SCAN+rVV10 single point (64 atoms, 72 k-points): 61 s on 16 vCPUs (Intel Xeon).", "Together these used 25 vCPU-minutes."]}}